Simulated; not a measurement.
{"formula": "NaSr4B3N6", "space_group": "Im-3m", "property": "infrared spectrum", "method": {"name": "r²SCAN, from the harmonic vibrations at Γ and the Born charges", "program": "dft", "known_error": "In our tests of r²SCAN on 200 measured infrared and Raman lines of 41 crystals, half of the frequencies were within 1.6% and nine in ten within 7%, soft ones worst, but no intensity was compared with a measurement."}, "notes": ["Only a few kinds of bond are examined in naming a mode's motion, so it may also stretch others.", "The lines are at their harmonic, transverse frequencies. Stability away from Γ wasn't calculated. Intensities are areas, averaged over directions and for a mole of the formula as it's written. A relative one has the largest as 100, and is null where symmetry forbids the line. Only the main shares of the kinetic energy are given.", "The remaining notes are on the crystal's structure and ground state.", "The gap in r²SCAN is typically 20 to 30% too narrow, by our tests."], "structure": {"cell": {"a": 7.536}, "sites": [["Na", "2a", 0, 0, 0], ["Sr", "8c", 0.25, 0.25, 0.25], ["B", "6b", 0, 0.5, 0.5], ["N", "12e", 0.3222, 0, 0]], "relaxed_in": "r²SCAN", "starting_structure": "a measured one from the Crystallography Open Database"}, "values": {"infrared_active_lines": 6, "strongest_line_cm-1": 1714, "its_intensity_km_per_mol": 5200, "total_intensity_km_per_mol": 9725, "highest_polar_longitudinal_frequency_cm-1": 1746, "lines": [{"frequency_cm-1": 79, "symmetry": "Eu", "relative_intensity": null, "raman_active": false, "kinetic_energy": "Sr 100%"}, {"frequency_cm-1": 97, "symmetry": "A2u", "relative_intensity": null, "raman_active": false, "kinetic_energy": "Sr 100%"}, {"frequency_cm-1": 138, "symmetry": "T2u", "relative_intensity": null, "raman_active": false, "kinetic_energy": "Sr 94%"}, {"frequency_cm-1": 139, "symmetry": "T1u", "relative_intensity": 0, "raman_active": false, "kinetic_energy": "Sr 87%"}, {"frequency_cm-1": 187, "symmetry": "T1u", "relative_intensity": 54, "raman_active": false, "kinetic_energy": "N 45%, Sr 31%, B 16%", "motion": "shifts BN₂ groups"}, {"frequency_cm-1": 220, "symmetry": "T1g", "relative_intensity": null, "raman_active": false, "kinetic_energy": "N 100%", "motion": "turns BN₂ groups"}, {"frequency_cm-1": 225, "symmetry": "T2u", "relative_intensity": null, "raman_active": false, "kinetic_energy": "N 69%, B 25%", "motion": "shifts BN₂ groups"}, {"frequency_cm-1": 240, "symmetry": "T1u", "relative_intensity": 18, "raman_active": false, "kinetic_energy": "N 54%, B 20%, Na 20%", "motion": "shifts BN₂ groups"}, {"frequency_cm-1": 278, "symmetry": "T1u", "relative_intensity": 9, "raman_active": false, "kinetic_energy": "Na 55%, N 29%"}, {"frequency_cm-1": 329, "symmetry": "T2g", "relative_intensity": null, "raman_active": true, "kinetic_energy": "N 100%", "motion": "turns BN₂ groups"}, {"frequency_cm-1": 602, "symmetry": "T1u", "relative_intensity": 6, "raman_active": false, "kinetic_energy": "B 74%, N 26%", "motion": "bends BN₂ groups"}, {"frequency_cm-1": 609, "symmetry": "T2u", "relative_intensity": null, "raman_active": false, "kinetic_energy": "B 72%, N 28%", "motion": "bends BN₂ groups"}, {"frequency_cm-1": 1065, "symmetry": "Eg", "relative_intensity": null, "raman_active": true, "kinetic_energy": "N 100%", "motion": "stretches B–N symmetrically"}, {"frequency_cm-1": 1074, "symmetry": "A1g", "relative_intensity": null, "raman_active": true, "kinetic_energy": "N 100%", "motion": "stretches B–N symmetrically"}, {"frequency_cm-1": 1714, "symmetry": "T1u", "relative_intensity": 100, "raman_active": false, "kinetic_energy": "B 72%, N 28%", "motion": "stretches B–N antisymmetrically"}]}, "ground_state": {"method": "r²SCAN", "program": "dft", "energy_above_hull_meV_per_atom": 0, "magnetic_order": "none"}, "notes_on_the_results": {"notes": ["By symmetry, the optical modes are A1g + Eg + T2g, seen in Raman spectra alone; 6T1u, seen in infrared spectra alone; and A2u + Eu + T1g + 3T2u, seen in neither.", "The Born charges, as means over directions and each element's atoms, are 1.20 for Na, 2.44 for Sr, 0.70 for B and −2.18 for N. A line's dipole needn't follow from the mean Born charges, since their principal values run from −0.43 to 2.96 for B and from −2.89 to −1.83 for N. A flat surface's strongest phonon polariton, at which the permittivity is −1, lies at 1739 cm⁻¹."]}, "run_times": {"this_property": ["r²SCAN DFPT Γ-point phonons, permittivity and Born charges with their ground state (14 atoms, 4×4×4 k-mesh, further k-points of its own for the field's response): 17 s on 16 vCPUs (AMD EPYC)."]}}